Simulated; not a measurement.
{"formula": "CuCdAlS3", "space_group": "Cm", "property": "phonon spectrum", "method": {"name": "harmonic phonons by finite displacements in r²SCAN", "program": "The DFT code for the forces and phonopy 4.13 for the dynamical matrices, with our own scripts for the force constants, their interpolation and the sums", "known_error": "In our tests of r²SCAN on insulators without moments, the highest optical frequency at Γ, without any longitudinal shift, was typically 1.3% from the measured one (91 crystals) and the entropy at 298 K 1.2% (62), with nine in ten within about 6 and 4%, but one soft polar mode was 30% too low. Those tests had phonopy's usual interpolation, and not this one, which hasn't been tested against measurement. It's least sure for the softest sound waves, which it can make too stiff or too soft, and so for the displacements, above all in layers, chains or molecules."}, "notes": ["The force constants are from frozen waves at 12 distinct wavevectors, on a superlattice that is at least 11 Å across.", "The LO–TO splitting is from Born charges and ε∞ found by perturbation theory with r²SCAN.", "The optical frequencies at Γ are without the shift of the longitudinal modes.", "The sums over the modes are given whether or not the crystal survives to each temperature, and leave out anharmonicity and thermal expansion.", "An instability between the calculated wavevectors could be missed, as could a weak one to a uniform strain.", "The Debye temperature is that of a Debye spectrum with the same mean frequency, and can lie far from the usual one, which rests on the sound waves.", "Wavevectors q are in the reciprocal axes of the conventional cell.", "The remaining notes are on the crystal's structure and ground state.", "r²SCAN puts Cu's and Ag's filled d levels too high, so such a compound's gap is typically 0.6 to 1.1 eV too narrow, and can close."], "values": {"has_imaginary_modes": false, "highest_frequency_cm-1": 502, "optical_frequencies_at_gamma_cm-1": [60, 88, 99, 109, 165, 172, 252, 262, 273, 282, 296, 330, 360, 438, 470], "highest_longitudinal_frequency_at_gamma_cm-1": 502, "frequencies_at_zone_boundary_cm-1": {"q = (1, 0, 0)": [41, 53, 64, 70, 81, 107, 111, 174, 186, 249, 250, 275, 279, 294, 329, 361, 449, 499], "q = (0, 0, 1/2)": [46, 54, 62, 70, 76, 111, 120, 176, 184, 247, 252, 271, 279, 290, 336, 360, 452, 487], "q = (1, 0, 1/2)": [46, 53, 61, 64, 84, 109, 110, 179, 185, 243, 254, 270, 283, 290, 338, 360, 458, 483], "q = (1/2, 1/2, 1/2)": [53, 58, 69, 80, 102, 118, 185, 192, 229, 247, 273, 291, 306, 313, 339, 374, 410, 473], "q = (1/2, 1/2, 0)": [59, 62, 70, 81, 98, 121, 189, 195, 229, 251, 271, 288, 305, 311, 338, 375, 412, 476]}, "dispersion_cm-1": {"(ζ, 0, 0)": {"ζ = 0": [0, 0, 0, 60, 88, 101, 109, 171, 175, 252, 262, 273, 288, 301, 330, 360, 441, 501], "ζ = 1/4*": [14, 24, 38, 59, 86, 100, 109, 171, 176, 252, 261, 274, 286, 300, 330, 361, 442, 501], "ζ = 1/2*": [27, 45, 58, 68, 81, 99, 108, 171, 180, 251, 258, 275, 282, 298, 330, 361, 444, 501], "ζ = 3/4*": [37, 55, 59, 73, 81, 106, 107, 173, 184, 249, 253, 275, 279, 295, 330, 361, 448, 500], "ζ = 1": [41, 53, 64, 70, 81, 107, 111, 174, 186, 249, 250, 275, 279, 294, 329, 361, 449, 499]}, "(0, ζ, 0)": {"ζ = 0": [0, 0, 0, 62, 88, 99, 109, 165, 172, 262, 268, 277, 282, 296, 330, 405, 438, 470], "ζ = 1/4*": [39, 59, 71, 80, 91, 102, 167, 175, 194, 258, 275, 291, 292, 298, 320, 404, 422, 469], "ζ = 1/2*": [56, 63, 69, 80, 97, 121, 189, 194, 230, 251, 272, 287, 305, 311, 338, 375, 413, 475], "ζ = 3/4*": [59, 62, 66, 76, 89, 114, 175, 187, 199, 246, 270, 283, 289, 299, 320, 385, 426, 487], "ζ = 1": [41, 53, 64, 70, 81, 107, 111, 174, 186, 249, 250, 275, 279, 294, 329, 361, 449, 499]}, "(0, 0, ζ)": {"ζ = 0": [0, 0, 0, 60, 88, 100, 109, 167, 179, 252, 262, 273, 286, 303, 332, 360, 444, 491], "ζ = 1/8*": [23, 23, 43, 59, 87, 97, 110, 169, 178, 252, 260, 273, 286, 300, 334, 360, 446, 491], "ζ = 1/4*": [40, 43, 58, 73, 82, 96, 110, 173, 178, 252, 255, 272, 285, 293, 335, 361, 448, 489], "ζ = 3/8*": [46, 55, 60, 69, 79, 111, 112, 176, 181, 249, 252, 272, 281, 290, 336, 361, 451, 488], "ζ = 1/2": [46, 54, 62, 70, 76, 111, 120, 176, 184, 247, 252, 271, 279, 290, 336, 360, 452, 487]}}, "density_of_states": {"bin_width_cm-1": 40, "percent_of_modes": [1, 21, 12, 2, 12, 3, 13, 14, 5, 6, 4, 5, 2]}, "mean_frequency_cm-1": 223, "mean_frequency_by_element_cm-1": {"Cu": 109, "Cd": 99, "Al": 320, "S": 269}, "debye_temperature_of_the_mean_frequency_K": 427, "widest_gap_cm-1": 21, "branch_groups": [{"branches": 9, "range_cm-1": [0, 230], "kinetic_energy_percent": {"Cu": 31, "Cd": 30, "S": 26, "Al": 13}}, {"branches": 6, "range_cm-1": [241, 339], "kinetic_energy_percent": {"S": 88}}, {"branches": 3, "range_cm-1": [360, 502], "kinetic_energy_percent": {"Al": 56, "S": 44}}], "zero_point_energy_meV_per_atom": 41.4, "vibrational_free_energy_meV_per_atom": {"50 K": 41, "100 K": 37, "200 K": 20, "298 K": -7, "600 K": -129, "1000 K": -350}, "vibrational_entropy_J_per_K_mol_atoms": {"50 K": 4.0, "100 K": 10.5, "200 K": 21.8, "298 K": 30.1, "600 K": 46.5, "1000 K": 59.0}, "isochoric_heat_capacity_J_per_K_mol_atoms": {"50 K": 6.5, "100 K": 12.7, "200 K": 19.6, "298 K": 22.2, "600 K": 24.2, "1000 K": 24.7}, "isochoric_specific_heat_at_298_K_J_per_g_K": 0.444, "mean_on_site_force_constant_N_per_m": {"Cu": 59, "Cd": 99, "Al": 192, "S": 155}, "rms_displacement_along_one_axis_at_298_K_Å": {"Cu": 0.132, "Cd": 0.12, "Al": 0.094, "S": 0.098}, "rms_displacement_along_one_axis_at_0_K_Å": {"Cu": 0.055, "Cd": 0.045, "Al": 0.052, "S": 0.051}, "rms_displacement_by_axis_at_298_K_Å": {"Cu": {"a": 0.142, "b": 0.122, "c": 0.134}, "Cd": {"a": 0.119, "b": 0.122, "c": 0.117}, "Al": {"a": 0.095, "b": 0.095, "c": 0.094}, "S": {"a": 0.098, "b": 0.1, "c": 0.097}}}, "structure": {"cell": {"a": 12.811, "b": 3.834, "c": 5.531, "beta": 115.36}, "sites": [["Cu", "2a", 0, 0, 0], ["Cd", "2a", 0.331, 0, 0.3161], ["Al", "2a", 0.6573, 0, 0.632], ["S", "2a", 0.1497, 0, 0.8632], ["S", "2a", 0.5083, 0, 0.2315], ["S", "2a", 0.8283, 0, 0.6111]], "relaxed_in": "r²SCAN", "starting_structure": "a calculated one, made by putting other elements into a structure from the Materials Project or the Crystallography Open Database and relaxing it with the learned potential PET-OMat"}, "ground_state": {"method": "r²SCAN", "program": "dft", "energy_above_hull_meV_per_atom": 28, "magnetic_order": "none"}, "notes_on_the_results": {"notes": ["For the interpolation, each force constant, apart from the dipoles' part, which is summed by Ewald's method, is shared among its pair's periodic images, with weights that fall as the seventh power of their distance, and the shares are then adjusted to meet Born and Huang's conditions of rotational invariance and zero stress. That leaves the modes at the superlattice's own wavevectors as they were calculated.", "The zone's boundary is listed only where a wave doubles the cell. The softest mode there has 73% of its kinetic energy on Cd and 20% on S, and moves the atoms mostly along b. Cd moves furthest.", "The dispersion's lines are in the reciprocal axes of the conventional cell, and run from Γ up to the wave that doubles the primitive cell. A point with * is interpolated, which is least sure for the lowest branches, and can make a real mode imaginary, or an imaginary one real. At ζ = 0 the longitudinal modes have their shift for that direction."]}, "run_times": {"this_property": ["r²SCAN single point, 97 runs: from 11 s (6 atoms, 192 k-points) to 42 s (12 atoms, 96 k-points) on 4 vCPUs (AMD EPYC), summing to 45 min.", "r²SCAN single point, 81 runs: from 10 s (18 atoms, 64 k-points) to 37 s (36 atoms, 32 k-points) on 16 vCPUs, summing to 32 min.", "r²SCAN DFPT permittivity and Born charges with their ground state (6 atoms, 200 k-points, 1,372-point k-mesh for the density and further k-points of its own for the field's response): 48 s on 16 vCPUs (AMD EPYC).", "phonopy, phonon spectrum and thermal properties from given force constants (6 atoms): 3 s on 4 vCPUs (AMD EPYC).", "phonopy, phonon spectrum and thermal properties from given force constants (6 atoms): 13 s on 1 vCPU (Intel Xeon).", "phonopy, phonon density of states from given force constants (6 atoms): 6 s on 1 vCPU (Intel Xeon).", "phonopy, phonon dispersion from given force constants (6 atoms): 1 s on 1 vCPU (Intel Xeon).", "Together these used 12 vCPU-hours."]}}